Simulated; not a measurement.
{"material": "amorphous TeO₂", "defect": "interstitial C", "method": "These results are calculated by density functional theory, in the hybrid HSE06 unless a key names another functional. The film is modelled by 6 periodic cells, with no surface, which were chosen from 8 for a low energy and a wide gap. First the learned potential PET-MAD-S 1.6 quenched them from the melt at about 50 K/ps, with springs to keep hot anions from pairing. r²SCAN then aged each by keeping whichever of over 100 local disturbances lowered it, and r²SCAN+rVV10 relaxed it to zero stress. Plain r²SCAN then relaxed its atoms once more. Each site is a random hollow of a cell. The film only relaxes about the defect, and isn't melted or annealed with it, so an impurity that was there during growth may be bonded otherwise. The search can move the defect by a bond or more, and to another place at each charge. Our plane-wave PAW DFT code relaxed each charge at fixed volume and spin, first in r²SCAN (500 eV) from distorted starts and from the neighbouring charges' structures, and then in HSE06 (450 eV) from the best of those, at Γ. Spin–orbit coupling and zero-point motion are left out. Charged cells have Kumagai and Oba's correction, and vertical levels that of Gake et al., both in our own code, with the film's dielectric constants from perturbation theory in r²SCAN, at Γ in one to three of its cells. A carrier that is trapped away from the defect gets a point charge of its own, even in a neutral cell. Where such a neutral has one pair and no spin, the defect's point charge is shifted by the dipole of the ions' moves. With a distant carrier the correction is rough, and can be off by more than the error stated below.", "known_error": "In our tests, mostly on vacancies, H and main-group guests in oxides and nitrides, a site's thermodynamic level in HSE06 moved by 0.05 eV in VASP at the same structures (root mean square), by 0.2 in a cell four times as large, and by 0.2 with 60% more starts, which moved a mean of six sites by 0.1. Most hardly moved, and a few by 1 eV or more. Those starts moved HSE06's vertical levels by 0.4 eV, and formation energies in both HSE06 and r²SCAN by 0.2, apart from two sites in Si₃N₄. Where we compared them, HSE06's gaps of such cells lay from about 1.5 eV under measured ones (SiO₂ and AlN) to about 1 over (Nb₂O₅), so whether a level near an edge is in a real film's gap isn't settled.", "check_against_measurements": "In HSE06, eleven vertical levels in amorphous oxides were 0.9 eV from measured absorption, photoemission and detrapping energies (root mean square), which misses our bar of 0.6, though an absorption also has the attraction that these leave out. The error in a change was 1.2 eV, against 2.1 for predicting none. HSE06's thermodynamic levels in two silicate glasses failed against redox potentials in melts: under 80% of pairs were in order, and changes were worse than predicting none. A melt compensates each charge and these cells don't, and the errors follow the defect's charge, by about 1 eV for each unit.", "definitions": "A level is the Fermi level at which two relaxed charges are equal in energy, whatever barrier lies between them. A vertical level keeps the atoms of its first charge, and has no attraction between electron and hole. Each method's edges are its own highest filled and lowest empty levels of the same cell with nothing added. They can be tail states, and they and the film's own traps can lie on the miscoordinated atoms that a fast quench leaves. U is the level at which a charge gains an electron less that at which it loses one. It is given only at sites where every carrier is on or beside the defect, and the spin on the C changes in both steps with no bond between anions made or broken, so its mean needn't be the difference of the mean levels. A carrier counts as spread if under about half of it lies in a sphere of 15 atoms' volume. So small a cell can't hold a shallow, hydrogen-like state. A state with no unpaired electron is spin-restricted. Each method has its own state of each charge, which is the lowest that it found before any correction, except that one with a spread carrier has to be 0.7 eV lower to count, and one with a carrier trapped elsewhere 0.5 eV. Charges that weren't tried can be lower, as the film itself can trap further carriers. A bond is any contact within 0.45 Å of the covalent radii's sum that no third atom bridges at over 80°. But two cations, or two anions, that have two N or O neighbours in common count as bonded only if they share a filled orbital near the gap. Formation energies have the Fermi level at the method's own valence edge, and exchange atoms with graphite. They leave out what the glass itself gained, where undoing the defect shows a gain. If the C held all the change, its formal valence would be the charge. An atom's spin or share is that in its Voronoi cell. Where a state lists contacts between the film's cations, two that have an N or O neighbour in common appear only if they share a filled orbital near the gap. A real bond can be missing from that list.", "charges_tried": ["+4", "+3", "+2", "+1", "0", "−1", "−2", "−3", "−4"], "site": "4 of 6", "place_angstrom": [8.27, 4.32, 7.39], "the_host_cells_atoms_by_number_of_bonds_in_r2scan": {"O": {"1": 3, "2": 59, "3": 6}, "Te": {"3": 8, "4": 15, "5": 11}}, "structure_before_relaxing_made_from_the_r2scan_host": {"lattice_angstrom": [[12.537, -0.058, 0.458], [-0.056, 11.544, 0.26], [0.458, 0.265, 11.559]], "positions_angstrom": {"O1": [10.78, 6.25, 7.0], "O2": [3.38, 7.62, 10.24], "O3": [12.35, 3.47, 6.59], "O4": [8.45, 5.75, 5.36], "O5": [10.99, 3.39, 11.59], "O6": [0.16, 9.71, 6.45], "O7": [2.92, 10.2, 11.82], "O8": [7.01, 1.0, 10.24], "O9": [11.35, 1.76, 4.79], "O10": [3.28, 4.28, 3.96], "O11": [6.28, 2.68, 6.14], "O12": [9.64, 2.76, 2.69], "O13": [7.9, 2.53, 0.79], "O14": [8.27, 0.73, 6.98], "O15": [9.73, 3.59, 6.33], "O16": [2.31, -0.44, 7.22], "O17": [4.28, 2.74, 9.45], "O18": [11.48, 2.67, 8.94], "O19": [4.43, 6.4, 12.42], "O20": [1.34, 10.95, 2.54], "O21": [1.52, 6.46, 3.62], "O22": [1.85, 5.16, 6.07], "O23": [5.46, 1.57, 0.75], "O24": [4.84, 11.61, 3.21], "O25": [7.72, 4.66, 2.72], "O26": [6.37, 2.29, 3.36], "O27": [4.58, 11.33, 9.63], "O28": [5.67, 8.5, 7.51], "O29": [2.14, 4.3, 10.76], "O30": [10.29, 7.3, 3.62], "O31": [10.35, 7.36, 0.86], "O32": [10.05, 8.6, 7.93], "O33": [11.82, 0.86, 2.49], "O34": [3.6, 8.21, 2.86], "O35": [6.98, 10.05, 10.44], "O36": [2.9, 8.18, 7.57], "O37": [4.67, 8.63, 0.32], "O38": [9.63, 0.25, 1.19], "O39": [6.56, 9.25, 3.88], "O40": [3.01, 2.3, 0.75], "O41": [5.58, 5.67, 7.06], "O42": [5.93, 11.35, 5.8], "O43": [8.91, 8.07, 10.22], "O44": [6.93, 10.94, 1.59], "O45": [7.34, 8.33, 0.96], "O46": [5.19, 3.94, 1.49], "O47": [10.16, 10.73, 6.66], "O48": [1.02, 9.2, 9.26], "O49": [8.82, 2.9, 9.76], "O50": [11.47, 10.47, 4.43], "O51": [7.74, 7.01, 8.02], "O52": [1.34, 2.24, 2.89], "O53": [12.22, 9.39, 1.2], "O54": [3.96, 9.32, 5.34], "O55": [3.1, 5.12, 8.42], "O56": [9.08, 9.53, 2.62], "O57": [1.91, 1.06, 9.57], "O58": [4.04, 6.66, 5.15], "O59": [2.25, 2.69, 7.28], "O60": [9.95, 11.22, 9.35], "O61": [6.67, 5.86, 0.29], "O62": [8.89, 8.91, 5.25], "O63": [5.78, 4.79, 4.5], "O64": [1.53, 4.6, 1.81], "O65": [11.48, 7.15, 9.66], "O66": [12.71, 0.88, 6.87], "O67": [0.73, 7.44, 10.99], "O68": [10.93, 4.95, 2.21], "Te69": [3.86, 4.52, 10.01], "Te70": [11.04, 2.03, 6.73], "Te71": [0.45, 0.61, 3.63], "Te72": [7.11, 2.78, 10.92], "Te73": [6.55, 11.16, 3.78], "Te74": [8.9, 10.4, 8.1], "Te75": [4.1, 9.6, 7.18], "Te76": [10.44, 2.04, 10.33], "Te77": [5.58, 5.74, 1.83], "Te78": [5.58, 11.17, 11.2], "Te79": [6.41, 1.03, 6.96], "Te80": [9.97, 0.86, 2.95], "Te81": [11.49, 6.75, 2.25], "Te82": [1.1, 4.16, 7.5], "Te83": [0.91, 10.87, 0.69], "Te84": [8.3, 8.12, 3.68], "Te85": [2.99, 7.88, 0.73], "Te86": [4.61, 2.18, 2.3], "Te87": [9.21, 4.03, 1.27], "Te88": [3.28, 1.3, 8.41], "Te89": [4.22, 4.83, 5.76], "Te90": [11.85, 8.58, 10.97], "Te91": [7.32, 3.64, 4.33], "Te92": [8.41, 10.08, 0.89], "Te93": [2.71, 7.94, 4.46], "Te94": [1.26, 2.94, 0.89], "Te95": [0.41, 11.0, 7.84], "Te96": [10.24, 5.22, 5.53], "Te97": [9.75, 6.88, 8.78], "Te98": [1.85, 7.46, 9.15], "Te99": [1.41, 4.57, 3.79], "Te100": [6.65, 7.13, 6.54], "Te101": [11.05, 9.24, 5.81], "Te102": [7.05, 8.03, 10.84], "C103": [8.27, 4.32, 7.39]}}, "gap_in_hse06_ev": 3.91, "gap_in_r2scan_ev": 3.1, "levels": [{"charges": "+4/+3", "above_valence_edge_in_hse06_ev": 2.4, "below_conduction_edge_in_hse06_ev": 1.51, "above_valence_edge_in_r2scan_ev": 1.87, "notes_on_hse06": ["Here a carrier lies mainly on the film's atoms beyond the defect's first neighbours at charge +3, in a trap that the film has anyway or that the defect made."]}, {"charges": "+3/+2", "above_valence_edge_in_hse06_ev": 1.54, "below_conduction_edge_in_hse06_ev": 2.36, "above_valence_edge_in_r2scan_ev": 1.13, "notes_on_hse06": ["Here a carrier lies mainly on the film's atoms beyond the defect's first neighbours at charge +3, in a trap that the film has anyway or that the defect made."]}, {"charges": "+2/+1", "above_valence_edge_in_hse06_ev": 2.38, "below_conduction_edge_in_hse06_ev": 1.53, "above_valence_edge_in_r2scan_ev": 1.73, "notes_on_hse06": ["Here a carrier lies mainly on the film's atoms beyond the defect's first neighbours at charge +1, in a trap that the film has anyway or that the defect made."]}, {"charges": "+1/0", "above_valence_edge_in_hse06_ev": null, "below_conduction_edge_in_hse06_ev": null, "above_valence_edge_in_r2scan_ev": 1.56, "notes_on_hse06": ["Here there is no value, as our model of point charges can't reliably place the carriers of charge 0."]}, {"charges": "0/−1", "above_valence_edge_in_hse06_ev": null, "below_conduction_edge_in_hse06_ev": null, "notes_on_hse06": ["Here there is no value, as our model of point charges can't reliably place the carriers of charge 0 and −1."]}, {"charges": "−1/−2", "above_valence_edge_in_hse06_ev": null, "below_conduction_edge_in_hse06_ev": null, "notes_on_hse06": ["Here there is no value, as our model of point charges can't reliably place the carriers of charge −1 and −2."]}, {"charges": "−2/−3", "above_valence_edge_in_hse06_ev": null, "below_conduction_edge_in_hse06_ev": null, "notes_on_hse06": ["Here there is no value, as our model of point charges can't reliably place the carriers of charge −2 and −3."]}, {"charges": "−3/−4", "above_valence_edge_in_hse06_ev": null, "below_conduction_edge_in_hse06_ev": null, "notes_on_hse06": ["Here there is no value, as our model of point charges can't reliably place the carriers of charge −3 and −4."]}, {"charges": "+4/+2", "above_valence_edge_in_hse06_ev": 1.97, "below_conduction_edge_in_hse06_ev": 1.94, "above_valence_edge_in_r2scan_ev": 1.5}, {"charges": "+2/0", "above_valence_edge_in_hse06_ev": null, "below_conduction_edge_in_hse06_ev": null, "above_valence_edge_in_r2scan_ev": 1.65, "notes_on_hse06": ["Here there is no value, as our model of point charges can't reliably place the carriers of charge 0."]}, {"charges": "0/−2", "above_valence_edge_in_hse06_ev": null, "below_conduction_edge_in_hse06_ev": null, "notes_on_hse06": ["Here there is no value, as our model of point charges can't reliably place the carriers of charge 0 and −2."]}, {"charges": "−2/−4", "above_valence_edge_in_hse06_ev": null, "below_conduction_edge_in_hse06_ev": null, "notes_on_hse06": ["Here there is no value, as our model of point charges can't reliably place the carriers of charge −2 and −4."]}, {"charges": "0/−4", "above_valence_edge_in_hse06_ev": null, "below_conduction_edge_in_hse06_ev": null, "notes_on_hse06": ["Here there is no value, as our model of point charges can't reliably place the carriers of charge 0 and −4."]}], "vertical_levels": [{"from_charge": "+2", "to_charge": "+3", "above_valence_edge_in_hse06_ev": 0.56, "below_conduction_edge_in_hse06_ev": 3.35}], "states_in_hse06": [{"charge": "+4", "unpaired_electrons": 0, "lowest_of_the_charges_tried_at_fermi_levels": "unknown, as one charge has no reliable energy", "formation_energy_in_r2scan_ev": -5.34, "correction_included_in_hse06_ev": 0.74, "bonds_of_the_added_C": "O at 1.24, O at 1.27, O at 1.33 Å", "unpaired_electrons_tried_in_either_method": [0], "starts": {"HSE06": 1, "r²SCAN": 15}, "largest_force_ev_per_angstrom": 0.038, "relaxed_positions_of_atoms_that_moved_over_0.15_angstrom": {"O1": [10.83, 6.61, 6.74], "O3": [12.19, 3.64, 6.8], "O4": [8.47, 6.1, 5.3], "O5": [11.01, 3.27, 11.73], "O6": [0.18, 9.96, 6.46], "O7": [2.67, 9.9, 12.04], "O8": [6.4, 0.9, 9.87], "O9": [11.39, 1.94, 4.77], "O11": [6.22, 2.67, 5.97], "O12": [9.35, 2.59, 2.58], "O13": [8.05, 1.91, -0.22], "O15": [9.05, 3.89, 7.22], "O16": [2.04, -0.16, 7.7], "O17": [4.3, 3.01, 9.37], "O18": [9.91, 3.16, 9.1], "O19": [4.62, 6.34, 12.4], "O23": [5.63, 1.44, 0.8], "O27": [4.47, 10.49, 9.47], "O28": [5.48, 8.55, 7.57], "O29": [2.3, 4.45, 10.76], "O30": [10.75, 7.04, 3.93], "O31": [10.41, 7.27, 1.14], "O32": [10.08, 8.73, 8.12], "O35": [7.01, 9.94, 10.65], "O36": [2.73, 8.4, 7.65], "O38": [9.83, 0.35, 0.9], "O40": [3.23, 2.35, 0.68], "O43": [8.89, 7.77, 10.29], "O44": [6.8, 10.82, 1.64], "O45": [7.28, 8.14, 0.98], "O46": [5.36, 3.87, 1.46], "O47": [10.18, 10.89, 6.82], "O48": [0.67, 9.22, 9.24], "O49": [7.68, 3.04, 8.74], "O50": [11.43, 10.7, 4.47], "O51": [7.67, 7.31, 8.0], "O52": [1.5, 2.21, 2.79], "O53": [12.54, 8.59, 2.56], "O55": [3.0, 5.23, 8.3], "O57": [1.82, 1.47, 10.03], "O59": [2.15, 2.7, 7.44], "O60": [9.63, 11.34, 9.49], "O61": [6.78, 5.75, 0.26], "O62": [8.98, 9.19, 5.18], "O65": [11.31, 6.94, 9.77], "O66": [12.53, 1.04, 7.13], "O67": [0.63, 7.62, 11.09], "O68": [10.74, 4.85, 2.36], "Te69": [3.92, 4.78, 9.86], "Te70": [11.09, 2.13, 6.61], "Te71": [0.51, 0.75, 3.59], "Te72": [6.71, 2.53, 10.68], "Te74": [8.78, 10.53, 8.11], "Te76": [10.29, 1.88, 10.71], "Te77": [5.74, 5.64, 1.84], "Te78": [5.28, 10.76, 11.08], "Te80": [10.02, 0.79, 2.72], "Te81": [11.8, 6.7, 2.3], "Te82": [1.2, 4.34, 7.54], "Te83": [0.58, 10.18, 1.15], "Te84": [8.22, 8.35, 3.72], "Te85": [2.98, 7.66, 0.84], "Te87": [9.31, 4.14, 1.42], "Te88": [3.0, 1.43, 8.67], "Te90": [11.56, 8.34, 10.98], "Te92": [8.1, 9.9, 0.74], "Te94": [1.46, 2.9, 0.71], "Te95": [0.16, 11.0, 8.02], "Te96": [10.24, 5.64, 5.29], "Te97": [9.65, 6.95, 8.57], "Te98": [1.76, 7.6, 9.14], "Te99": [1.5, 4.46, 3.7], "Te100": [6.52, 7.28, 6.55], "Te101": [11.05, 9.47, 5.83], "Te102": [7.06, 7.77, 10.83], "C103": [8.84, 3.38, 8.34]}}, {"charge": "+3", "unpaired_electrons": 1, "carriers": "some trapped elsewhere in the film", "lowest_of_the_charges_tried_at_fermi_levels": "unknown, as one charge has no reliable energy", "formation_energy_in_r2scan_ev": -3.47, "correction_included_in_hse06_ev": 0.51, "bonds_of_the_added_C": "O at 1.24, O at 1.25, O at 1.37 Å", "atoms_with_most_spin": [{"atom": "Te76", "spin": 0.66, "from_the_added_atom_angstrom": 3.0, "bonds": "O at 1.91, O at 2.07, O at 2.23, O at 2.47 Å"}], "other_minima": [{"uncorrected_energy_over_this_in_hse06_ev": 0.08, "unpaired_electrons": 1}, {"uncorrected_energy_over_this_in_hse06_ev": 0.25, "unpaired_electrons": 1}], "unpaired_electrons_tried_in_either_method": [1], "starts": {"HSE06": 3, "r²SCAN": 28}, "largest_force_ev_per_angstrom": 0.029, "relaxed_positions_of_atoms_that_moved_over_0.15_angstrom": {"O1": [10.85, 6.57, 6.71], "O4": [8.37, 5.89, 5.42], "O5": [11.02, 3.14, 11.65], "O6": [0.08, 9.84, 6.58], "O8": [6.97, 1.09, 10.11], "O12": [9.52, 2.6, 2.63], "O13": [7.94, 2.45, 0.51], "O14": [8.21, 0.85, 7.16], "O15": [9.43, 3.99, 7.44], "O16": [2.13, -0.23, 7.38], "O17": [4.21, 2.85, 9.36], "O18": [10.47, 2.74, 8.92], "O19": [4.63, 6.46, 12.32], "O23": [5.5, 1.48, 0.86], "O27": [4.71, 10.78, 9.44], "O30": [10.52, 6.78, 3.89], "O31": [10.43, 7.22, 1.1], "O32": [10.01, 8.75, 8.01], "O35": [7.15, 9.94, 10.62], "O36": [2.82, 8.39, 7.64], "O38": [9.78, 0.26, 1.0], "O42": [6.07, 11.45, 5.76], "O43": [8.96, 7.8, 10.34], "O44": [6.84, 10.8, 1.6], "O45": [7.28, 8.12, 0.99], "O47": [10.09, 10.87, 6.69], "O48": [0.93, 9.3, 9.39], "O49": [8.52, 3.73, 9.46], "O51": [7.69, 7.17, 8.15], "O55": [2.94, 5.12, 8.34], "O57": [1.79, 1.28, 9.64], "O61": [6.76, 5.71, 0.25], "O66": [12.48, 0.97, 7.13], "O68": [11.04, 4.69, 2.14], "Te70": [11.08, 2.06, 6.53], "Te72": [6.84, 2.7, 10.97], "Te74": [8.83, 10.54, 8.13], "Te76": [10.58, 1.58, 10.62], "Te77": [5.7, 5.65, 1.82], "Te78": [5.46, 10.84, 11.1], "Te80": [10.07, 0.74, 2.79], "Te81": [11.63, 6.42, 2.32], "Te84": [8.1, 8.29, 3.76], "Te87": [9.22, 3.85, 1.18], "Te88": [3.09, 1.37, 8.4], "Te90": [11.81, 8.52, 11.2], "Te92": [8.18, 9.85, 0.78], "Te95": [0.28, 10.99, 8.05], "Te96": [10.17, 5.49, 5.41], "Te101": [11.02, 9.38, 5.88], "Te102": [7.11, 7.76, 10.81], "C103": [9.4, 3.53, 8.6]}}, {"charge": "+2", "unpaired_electrons": 0, "carriers": "on or beside the defect", "lowest_of_the_charges_tried_at_fermi_levels": "unknown, as one charge has no reliable energy", "formation_energy_in_r2scan_ev": -2.34, "correction_included_in_hse06_ev": 0.26, "bonds_of_the_added_C": "O at 1.24, O at 1.25, O at 1.37 Å", "other_minima": [{"uncorrected_energy_over_this_in_hse06_ev": 0.29, "unpaired_electrons": 0}], "unpaired_electrons_tried_in_either_method": [0, 2], "starts": {"HSE06": 2, "r²SCAN": 31}, "largest_force_ev_per_angstrom": 0.025, "relaxed_positions_of_atoms_that_moved_over_0.15_angstrom": {"O1": [10.84, 6.56, 6.66], "O3": [12.24, 3.55, 6.65], "O5": [11.07, 3.01, 11.56], "O6": [0.02, 9.88, 6.58], "O8": [6.93, 1.1, 10.11], "O9": [11.54, 1.78, 4.69], "O12": [9.6, 2.59, 2.62], "O13": [7.91, 2.45, 0.62], "O14": [8.23, 0.85, 7.19], "O15": [9.43, 3.99, 7.47], "O16": [2.1, -0.21, 7.37], "O17": [4.25, 2.87, 9.32], "O18": [10.51, 2.65, 8.83], "O19": [4.68, 6.48, 12.26], "O25": [7.52, 4.68, 2.67], "O27": [4.7, 10.88, 9.42], "O28": [5.57, 8.6, 7.55], "O30": [10.51, 6.67, 3.81], "O31": [10.44, 7.19, 1.07], "O34": [3.7, 8.09, 2.8], "O35": [7.15, 9.99, 10.56], "O36": [2.81, 8.4, 7.63], "O37": [4.69, 8.68, 0.16], "O38": [9.74, 0.1, 1.2], "O39": [6.51, 9.38, 3.97], "O42": [6.07, 11.47, 5.8], "O43": [9.0, 7.88, 10.3], "O47": [9.98, 10.83, 6.53], "O48": [0.92, 9.27, 9.4], "O49": [8.67, 3.74, 9.56], "O51": [7.68, 7.19, 8.12], "O52": [1.49, 2.15, 2.81], "O53": [12.31, 9.28, 1.24], "O55": [2.94, 5.12, 8.34], "O57": [1.92, 1.23, 9.71], "O60": [10.08, 11.19, 9.19], "O61": [6.83, 5.78, 0.3], "O64": [1.68, 4.53, 1.83], "O66": [12.43, 0.98, 7.15], "O68": [11.22, 4.64, 1.99], "Te69": [3.86, 4.61, 9.89], "Te70": [11.06, 2.08, 6.51], "Te71": [0.61, 0.57, 3.54], "Te72": [6.89, 2.72, 11.0], "Te73": [6.54, 11.32, 3.77], "Te76": [10.54, 1.4, 10.46], "Te77": [5.76, 5.67, 1.85], "Te78": [5.51, 10.9, 11.07], "Te80": [10.11, 0.73, 2.91], "Te81": [11.68, 6.4, 2.25], "Te84": [8.04, 8.23, 3.73], "Te87": [9.37, 3.71, 1.06], "Te88": [3.13, 1.35, 8.39], "Te90": [11.81, 8.51, 11.17], "Te95": [0.24, 11.03, 8.07], "Te96": [10.16, 5.45, 5.36], "Te97": [9.8, 7.01, 8.7], "Te100": [6.59, 7.22, 6.66], "Te102": [7.15, 7.87, 10.85], "C103": [9.46, 3.5, 8.62]}}, {"charge": "+1", "unpaired_electrons": 1, "carriers": "some trapped elsewhere in the film", "lowest_of_the_charges_tried_at_fermi_levels": "unknown, as one charge has no reliable energy", "formation_energy_in_r2scan_ev": -0.61, "correction_included_in_hse06_ev": 0.21, "bonds_of_the_added_C": "O at 1.24, O at 1.29, O at 1.32 Å", "atoms_with_most_spin": [{"atom": "Te76", "spin": 0.63, "from_the_added_atom_angstrom": 4.3, "bonds": "O at 1.84, O at 1.93 Å"}, {"atom": "O18", "spin": 0.15, "from_the_added_atom_angstrom": 4.1, "bonds": "Te at 1.84, Te at 2.38 Å"}], "trapped_pairs": [{"what": "a pair of electrons", "mainly_on": [{"atom": "Te96", "share": 0.53, "from_the_added_atom_angstrom": 4.6, "bonds": "O at 1.94, O at 1.99 Å"}, {"atom": "O1", "share": 0.12, "from_the_added_atom_angstrom": 4.7, "bonds": "Te at 1.94, Te at 2.21 Å"}]}], "other_minima": [{"uncorrected_energy_over_this_in_hse06_ev": 0.72, "unpaired_electrons": 1}], "unpaired_electrons_tried_in_either_method": [1], "starts": {"HSE06": 2, "r²SCAN": 37}, "largest_force_ev_per_angstrom": 0.016, "relaxed_positions_of_atoms_that_moved_over_0.15_angstrom": {"O1": [10.86, 6.84, 6.38], "O2": [3.47, 7.75, 10.2], "O3": [12.02, 3.66, 6.82], "O4": [8.61, 4.0, 7.23], "O5": [11.12, 3.26, 11.68], "O6": [-0.33, 9.7, 6.46], "O7": [3.08, 10.44, 11.76], "O8": [7.1, 1.11, 10.08], "O9": [10.38, 2.27, 5.16], "O11": [6.0, 2.29, 5.59], "O12": [9.46, 2.95, 2.68], "O13": [8.01, 2.49, 0.39], "O14": [7.94, 0.92, 7.19], "O15": [6.72, 3.23, 8.16], "O16": [1.81, -0.2, 6.97], "O17": [3.74, 2.4, 9.52], "O18": [11.74, 2.31, 9.16], "O20": [0.99, 10.77, 2.43], "O21": [1.52, 6.44, 3.86], "O22": [1.77, 5.03, 6.19], "O25": [7.44, 4.78, 2.76], "O26": [6.43, 2.28, 3.07], "O27": [5.08, 10.95, 9.34], "O28": [5.76, 8.62, 7.61], "O29": [1.84, 4.39, 10.81], "O30": [10.12, 6.95, 3.57], "O31": [10.4, 7.88, 1.03], "O32": [9.85, 8.62, 7.84], "O33": [11.8, 1.62, 2.98], "O35": [7.41, 10.09, 10.64], "O37": [4.84, 8.72, 0.3], "O38": [9.95, 0.13, 1.63], "O39": [6.51, 9.14, 3.77], "O40": [2.98, 2.73, 0.55], "O41": [5.31, 5.75, 7.32], "O42": [5.7, 11.15, 6.43], "O43": [9.15, 7.75, 10.29], "O44": [7.21, 11.01, 1.85], "O45": [7.6, 8.33, 1.11], "O47": [9.49, 10.64, 6.43], "O49": [8.52, 3.48, 9.4], "O50": [11.22, 11.11, 4.39], "O51": [7.67, 6.88, 8.2], "O52": [1.71, 1.94, 2.64], "O53": [12.29, 9.9, 0.55], "O54": [4.18, 9.26, 5.33], "O55": [2.89, 4.74, 8.48], "O56": [9.11, 9.42, 3.02], "O57": [1.62, 0.6, 9.55], "O59": [1.81, 2.49, 7.36], "O60": [9.96, 11.42, 9.02], "O61": [6.76, 5.91, 0.44], "O62": [8.57, 8.31, 5.41], "O63": [5.82, 4.78, 4.71], "O64": [1.4, 4.6, 2.0], "O65": [11.56, 7.16, 9.51], "O66": [12.03, 0.86, 6.72], "O67": [0.51, 7.46, 11.27], "O68": [11.04, 5.1, 1.65], "Te69": [3.6, 4.17, 10.19], "Te70": [10.74, 2.27, 7.0], "Te71": [0.56, 0.53, 3.46], "Te72": [7.02, 2.86, 10.77], "Te74": [8.55, 10.74, 8.1], "Te75": [4.33, 9.8, 7.11], "Te76": [10.87, 1.66, 10.64], "Te78": [5.81, 11.09, 11.01], "Te79": [6.06, 1.32, 7.14], "Te80": [10.07, 0.97, 3.52], "Te81": [11.64, 6.82, 1.97], "Te82": [1.04, 4.2, 7.71], "Te83": [1.12, 11.17, 0.45], "Te84": [8.08, 7.93, 3.63], "Te85": [3.19, 7.91, 0.66], "Te87": [9.29, 3.94, 1.13], "Te88": [2.83, 1.11, 8.27], "Te90": [11.93, 8.69, 10.85], "Te91": [7.25, 3.55, 4.23], "Te92": [8.82, 10.18, 1.27], "Te94": [1.16, 3.01, 1.0], "Te95": [-0.03, 11.06, 7.73], "Te96": [10.51, 5.57, 4.96], "Te98": [2.09, 7.49, 8.96], "Te99": [1.38, 4.59, 4.01], "Te100": [6.53, 7.06, 6.79], "Te101": [10.51, 8.99, 6.0], "Te102": [7.32, 8.03, 11.03], "C103": [7.96, 3.59, 8.21]}}, {"charge": "0", "unpaired_electrons": 0, "carriers": "some trapped elsewhere in the film", "lowest_of_the_charges_tried_at_fermi_levels": "unknown, as one charge has no reliable energy", "formation_energy_in_r2scan_ev": 0.95, "bonds_of_the_added_C": "O at 1.23, O at 1.29, O at 1.32 Å", "trapped_pairs": [{"what": "a pair of electrons", "mainly_on": [{"atom": "Te96", "share": 0.53, "from_the_added_atom_angstrom": 4.6, "bonds": "O at 1.94, O at 1.99 Å"}, {"atom": "O1", "share": 0.12, "from_the_added_atom_angstrom": 4.7, "bonds": "Te at 1.94, Te at 2.18 Å"}]}, {"what": "a pair of electrons", "mainly_on": [{"atom": "Te76", "share": 0.55, "from_the_added_atom_angstrom": 4.7, "bonds": "O at 1.95, O at 1.95 Å"}]}], "other_minima": [{"uncorrected_energy_over_this_in_hse06_ev": 0.78, "unpaired_electrons": 0, "carriers": "on or beside the defect"}], "unpaired_electrons_tried_in_either_method": [0, 2], "starts": {"HSE06": 2, "r²SCAN": 42}, "largest_force_ev_per_angstrom": 0.035, "relaxed_positions_of_atoms_that_moved_over_0.15_angstrom": {"O1": [10.85, 6.83, 6.27], "O2": [3.48, 7.79, 10.14], "O3": [11.99, 3.64, 6.85], "O4": [8.57, 4.06, 7.22], "O5": [11.2, 3.31, 11.71], "O6": [-0.38, 9.7, 6.39], "O7": [3.07, 10.41, 11.75], "O8": [7.13, 1.13, 10.06], "O9": [10.28, 2.23, 5.3], "O10": [3.24, 4.23, 4.1], "O11": [5.96, 2.3, 5.58], "O12": [9.5, 3.05, 2.71], "O13": [8.05, 2.53, 0.41], "O14": [7.92, 0.9, 7.12], "O15": [6.71, 3.24, 8.16], "O16": [1.79, -0.22, 6.89], "O17": [3.72, 2.35, 9.48], "O18": [11.85, 2.34, 9.09], "O19": [4.52, 6.48, 12.27], "O20": [0.89, 10.8, 2.37], "O21": [1.48, 6.41, 3.87], "O22": [1.73, 4.99, 6.19], "O24": [4.88, 11.51, 3.07], "O25": [7.38, 4.82, 2.76], "O26": [6.42, 2.3, 3.05], "O27": [5.08, 11.0, 9.31], "O28": [5.77, 8.62, 7.55], "O29": [1.89, 4.33, 10.82], "O30": [10.18, 6.93, 3.46], "O31": [10.44, 7.87, 0.96], "O32": [9.82, 8.59, 7.73], "O33": [11.85, 1.75, 3.16], "O34": [3.62, 8.03, 2.86], "O35": [7.41, 10.11, 10.56], "O36": [2.99, 8.11, 7.43], "O37": [4.85, 8.72, 0.28], "O38": [10.1, 0.22, 1.64], "O39": [6.55, 9.18, 3.67], "O40": [3.02, 2.66, 0.56], "O41": [5.31, 5.75, 7.31], "O42": [5.67, 11.15, 6.4], "O43": [9.16, 7.77, 10.23], "O44": [7.31, 11.14, 1.84], "O45": [7.63, 8.38, 1.06], "O47": [9.36, 10.56, 6.25], "O48": [1.06, 9.05, 9.16], "O49": [8.53, 3.52, 9.37], "O50": [11.23, 11.18, 4.45], "O51": [7.66, 6.88, 8.17], "O52": [1.76, 1.89, 2.65], "O53": [12.29, 9.92, 0.47], "O54": [4.17, 9.24, 5.29], "O55": [2.91, 4.74, 8.46], "O56": [9.18, 9.48, 2.96], "O57": [1.68, 0.49, 9.47], "O59": [1.84, 2.48, 7.31], "O60": [10.01, 11.36, 8.78], "O61": [6.76, 5.93, 0.43], "O62": [8.58, 8.22, 5.26], "O63": [5.78, 4.78, 4.71], "O64": [1.44, 4.55, 2.01], "O65": [11.56, 7.16, 9.43], "O66": [12.01, 0.87, 6.75], "O67": [0.55, 7.47, 11.18], "O68": [11.13, 5.12, 1.59], "Te69": [3.62, 4.12, 10.12], "Te70": [10.74, 2.24, 7.23], "Te71": [0.6, 0.51, 3.47], "Te72": [7.07, 2.88, 10.76], "Te74": [8.54, 10.69, 7.97], "Te75": [4.33, 9.78, 7.07], "Te76": [11.31, 1.59, 10.8], "Te78": [5.85, 11.13, 10.97], "Te79": [6.05, 1.32, 7.12], "Te80": [10.11, 1.1, 3.69], "Te81": [11.69, 6.83, 1.92], "Te82": [0.98, 4.14, 7.7], "Te83": [1.12, 11.18, 0.37], "Te84": [8.1, 7.98, 3.44], "Te85": [3.19, 7.93, 0.59], "Te86": [4.62, 2.23, 2.12], "Te87": [9.34, 3.94, 1.09], "Te88": [2.84, 1.07, 8.18], "Te90": [11.94, 8.68, 10.78], "Te91": [7.22, 3.58, 4.2], "Te92": [8.96, 10.38, 1.26], "Te95": [-0.05, 11.01, 7.68], "Te96": [10.48, 5.55, 4.86], "Te98": [2.09, 7.47, 8.92], "Te99": [1.36, 4.56, 4.02], "Te100": [6.52, 7.04, 6.75], "Te101": [10.46, 8.94, 5.88], "Te102": [7.33, 8.07, 11.01], "C103": [7.95, 3.63, 8.19]}}, {"charge": "−1", "unpaired_electrons": 1, "carriers": "some trapped elsewhere in the film", "lowest_of_the_charges_tried_at_fermi_levels": "unknown, as one charge has no reliable energy", "bonds_of_the_added_C": "O at 1.24, O at 1.29, O at 1.32 Å", "atoms_with_most_spin": [{"atom": "Te73", "spin": 0.66, "from_the_added_atom_angstrom": 7.4, "bonds": "O at 1.92, O at 2.00, O at 2.29 Å"}, {"atom": "O24", "spin": 0.1, "from_the_added_atom_angstrom": 7.3, "bonds": "Te at 1.92, Te at 2.00 Å"}], "trapped_pairs": [{"what": "a pair of electrons", "mainly_on": [{"atom": "Te96", "share": 0.48, "from_the_added_atom_angstrom": 4.7, "bonds": "O at 1.93, O at 2.00 Å"}, {"atom": "O1", "share": 0.1, "from_the_added_atom_angstrom": 4.8, "bonds": "Te at 1.93, Te at 2.22 Å"}]}, {"what": "a pair of electrons", "mainly_on": [{"atom": "Te76", "share": 0.56, "from_the_added_atom_angstrom": 4.6, "bonds": "O at 1.93, O at 1.95 Å"}, {"atom": "O18", "share": 0.11, "from_the_added_atom_angstrom": 4.2, "bonds": "Te at 1.93, Te at 2.20 Å"}]}], "other_minima": [{"uncorrected_energy_over_this_in_hse06_ev": 0.35, "unpaired_electrons": 1}], "unpaired_electrons_tried_in_either_method": [1, 3], "starts": {"HSE06": 2, "r²SCAN": 43}, "largest_force_ev_per_angstrom": 0.041, "relaxed_positions_of_atoms_that_moved_over_0.15_angstrom": {"O1": [11.11, 6.76, 6.4], "O2": [3.46, 7.99, 10.1], "O3": [11.9, 3.69, 6.89], "O4": [8.6, 4.12, 7.26], "O5": [11.12, 3.26, 11.72], "O6": [-0.4, 9.73, 6.41], "O7": [3.05, 10.46, 11.75], "O8": [7.12, 1.21, 10.07], "O9": [10.26, 2.23, 5.31], "O10": [3.32, 4.24, 4.15], "O11": [5.91, 2.37, 5.61], "O12": [9.39, 2.99, 2.74], "O13": [7.96, 2.62, 0.45], "O14": [7.9, 0.87, 7.08], "O15": [6.73, 3.28, 8.17], "O16": [1.75, -0.19, 6.91], "O17": [3.69, 2.36, 9.45], "O18": [11.78, 2.28, 9.12], "O19": [4.41, 6.51, 12.21], "O20": [0.8, 10.74, 2.36], "O21": [1.55, 6.33, 3.87], "O22": [1.69, 5.01, 6.22], "O23": [5.42, 1.61, 0.6], "O24": [4.58, 11.77, 2.97], "O25": [7.38, 4.87, 2.79], "O26": [6.38, 2.33, 3.08], "O27": [5.14, 11.02, 9.27], "O28": [5.76, 8.68, 7.52], "O29": [1.74, 4.39, 10.83], "O30": [10.87, 6.88, 3.64], "O31": [10.64, 7.62, 1.06], "O32": [9.82, 8.5, 7.72], "O33": [11.71, 1.67, 3.12], "O35": [7.45, 10.16, 10.59], "O36": [2.98, 8.16, 7.42], "O37": [4.84, 8.74, 0.33], "O38": [9.79, 0.24, 1.73], "O39": [6.64, 8.2, 3.61], "O40": [2.83, 2.63, 0.44], "O41": [5.31, 5.82, 7.34], "O42": [5.6, 11.21, 6.42], "O43": [9.15, 7.65, 10.25], "O44": [7.03, 10.89, 1.95], "O45": [7.7, 8.32, 1.01], "O46": [5.13, 4.01, 1.33], "O47": [9.25, 10.39, 6.18], "O48": [0.96, 9.09, 9.06], "O49": [8.49, 3.64, 9.44], "O50": [11.13, 11.12, 4.44], "O51": [7.64, 6.92, 8.19], "O52": [1.65, 1.83, 2.58], "O53": [12.29, 9.85, 0.46], "O54": [4.14, 9.32, 5.28], "O55": [2.82, 4.7, 8.51], "O56": [9.12, 9.38, 2.98], "O57": [1.66, 0.52, 9.49], "O59": [1.78, 2.49, 7.32], "O60": [9.98, 11.28, 8.7], "O61": [6.68, 5.99, 0.4], "O62": [8.79, 7.87, 5.2], "O63": [5.84, 4.85, 4.79], "O64": [1.44, 4.5, 2.06], "O65": [11.54, 7.07, 9.46], "O66": [11.97, 0.89, 6.75], "O68": [11.24, 4.94, 1.75], "Te69": [3.51, 4.08, 10.24], "Te70": [10.69, 2.25, 7.21], "Te71": [0.48, 0.48, 3.44], "Te72": [6.98, 2.96, 10.79], "Te73": [5.75, 10.31, 3.38], "Te74": [8.48, 10.64, 7.9], "Te75": [4.3, 9.83, 7.09], "Te76": [11.14, 1.55, 10.78], "Te78": [5.89, 11.2, 10.94], "Te79": [6.03, 1.34, 7.13], "Te80": [9.97, 1.03, 3.71], "Te81": [11.96, 6.62, 1.97], "Te82": [0.99, 4.18, 7.76], "Te83": [1.06, 11.18, 0.38], "Te84": [8.36, 7.64, 3.33], "Te85": [3.13, 8.01, 0.52], "Te87": [9.32, 3.92, 1.14], "Te88": [2.8, 1.09, 8.18], "Te90": [11.94, 8.58, 10.84], "Te91": [7.23, 3.6, 4.2], "Te92": [8.74, 10.31, 1.34], "Te94": [1.04, 2.98, 1.01], "Te95": [-0.1, 11.04, 7.7], "Te96": [10.9, 5.43, 5.01], "Te97": [9.83, 6.8, 8.65], "Te98": [2.05, 7.54, 8.92], "Te99": [1.41, 4.47, 4.09], "Te100": [6.54, 7.08, 6.74], "Te101": [10.49, 8.83, 5.88], "Te102": [7.33, 8.05, 10.98], "C103": [7.95, 3.7, 8.24]}}, {"charge": "−2", "unpaired_electrons": 0, "carriers": "some trapped elsewhere in the film", "lowest_of_the_charges_tried_at_fermi_levels": "unknown, as one charge has no reliable energy", "bonds_of_the_added_C": "O at 1.23, O at 1.28, O at 1.33 Å", "shortest_new_or_shortened_unbridged_contacts_between_the_films_cations": ["Te91–Te96 at 2.85 Å"], "trapped_pairs": [{"what": "a pair of electrons", "mainly_on": [{"atom": "Te91", "share": 0.2, "from_the_added_atom_angstrom": 3.4, "bonds": "O at 2.05, O at 2.41, Te at 2.85 Å"}, {"atom": "Te96", "share": 0.2, "from_the_added_atom_angstrom": 4.3, "bonds": "O at 1.98, Te at 2.85 Å"}]}, {"what": "a pair of electrons", "mainly_on": [{"atom": "Te91", "share": 0.24, "from_the_added_atom_angstrom": 3.4, "bonds": "O at 2.05, O at 2.41, Te at 2.85 Å"}, {"atom": "Te96", "share": 0.24, "from_the_added_atom_angstrom": 4.3, "bonds": "O at 1.98, Te at 2.85 Å"}]}, {"what": "a pair of electrons", "mainly_on": [{"atom": "Te96", "share": 0.32, "from_the_added_atom_angstrom": 4.3, "bonds": "O at 1.98, Te at 2.85 Å"}, {"atom": "Te91", "share": 0.31, "from_the_added_atom_angstrom": 3.4, "bonds": "O at 2.05, O at 2.41, Te at 2.85 Å"}]}], "other_minima": [{"uncorrected_energy_over_this_in_hse06_ev": 0.49, "unpaired_electrons": 0}], "unpaired_electrons_tried_in_either_method": [0, 2], "starts": {"HSE06": 2, "r²SCAN": 41}, "largest_force_ev_per_angstrom": 0.04, "relaxed_positions_of_atoms_that_moved_over_0.15_angstrom": {"O1": [10.71, 5.78, 7.42], "O2": [3.4, 7.37, 10.44], "O4": [8.93, 3.56, 7.08], "O5": [10.83, 3.48, 11.16], "O7": [2.95, 9.89, 12.0], "O8": [6.47, 1.28, 10.27], "O10": [2.85, 4.32, 3.9], "O11": [6.69, 1.81, 5.68], "O12": [10.02, 2.78, 2.21], "O13": [7.81, 2.54, 0.3], "O14": [8.33, 0.66, 7.73], "O15": [7.02, 3.09, 8.13], "O16": [2.44, -0.59, 7.03], "O17": [3.66, 2.51, 9.72], "O18": [11.35, 2.16, 8.83], "O19": [4.44, 6.19, 13.07], "O21": [1.31, 6.66, 3.82], "O22": [1.67, 5.2, 6.11], "O23": [5.21, 1.57, 1.11], "O24": [5.16, 11.91, 3.99], "O25": [8.36, 4.81, 2.86], "O26": [7.09, 2.08, 3.13], "O27": [4.25, 11.4, 9.76], "O28": [5.93, 8.12, 7.46], "O29": [1.63, 4.64, 10.74], "O30": [10.1, 7.39, 3.29], "O31": [10.31, 7.64, 0.64], "O32": [9.79, 8.29, 7.76], "O33": [11.86, 0.73, 2.34], "O34": [3.38, 8.38, 2.99], "O35": [6.6, 10.07, 10.21], "O36": [3.15, 7.92, 7.72], "O37": [4.69, 8.32, 0.64], "O38": [9.74, 0.34, 0.77], "O39": [6.59, 9.61, 4.06], "O40": [2.71, 3.01, 0.58], "O41": [5.51, 5.44, 6.8], "O42": [6.23, 10.94, 6.49], "O43": [8.55, 8.13, 10.0], "O44": [6.94, 11.09, 0.93], "O45": [7.24, 8.41, 0.85], "O46": [5.76, 3.9, 1.62], "O47": [10.22, 10.66, 6.91], "O48": [1.28, 9.14, 9.24], "O49": [8.84, 3.58, 9.28], "O51": [7.86, 6.23, 7.92], "O52": [1.22, 2.35, 2.75], "O54": [4.11, 9.17, 5.51], "O55": [2.89, 4.85, 8.49], "O56": [8.87, 9.83, 2.47], "O57": [1.62, 0.72, 9.1], "O58": [3.92, 6.63, 5.04], "O60": [9.95, 10.65, 9.6], "O62": [9.0, 9.33, 5.1], "O63": [5.41, 4.63, 4.08], "O64": [1.03, 4.88, 1.95], "O65": [11.5, 7.4, 9.52], "O66": [12.69, 0.74, 6.81], "O68": [10.9, 5.14, 1.69], "Te69": [3.43, 4.32, 10.28], "Te70": [11.19, 1.9, 6.64], "Te72": [6.52, 2.92, 11.34], "Te73": [6.84, 11.5, 4.72], "Te74": [8.89, 10.08, 8.25], "Te75": [4.39, 9.29, 7.34], "Te76": [10.03, 2.17, 10.14], "Te77": [5.76, 5.74, 2.05], "Te79": [6.55, 1.1, 7.4], "Te80": [9.98, 0.9, 2.52], "Te81": [11.4, 6.96, 2.04], "Te83": [1.06, 10.78, 0.72], "Te84": [8.13, 8.54, 3.68], "Te85": [3.0, 7.7, 1.03], "Te86": [5.29, 2.26, 2.95], "Te87": [9.24, 4.21, 1.21], "Te89": [4.11, 4.75, 5.42], "Te90": [11.97, 8.75, 10.82], "Te91": [8.45, 4.06, 4.77], "Te92": [8.38, 10.03, 0.6], "Te93": [2.65, 8.0, 4.65], "Te94": [0.9, 3.26, 0.97], "Te95": [0.6, 10.9, 7.85], "Te96": [10.33, 6.08, 5.5], "Te97": [9.76, 6.72, 8.86], "Te98": [1.96, 7.34, 9.26], "Te99": [1.05, 4.8, 3.98], "Te100": [6.83, 6.69, 6.48], "Te102": [6.82, 7.97, 10.84], "C103": [8.26, 3.41, 8.1]}}, {"charge": "−3", "unpaired_electrons": 1, "carriers": "some trapped elsewhere in the film", "lowest_of_the_charges_tried_at_fermi_levels": "unknown, as one charge has no reliable energy", "bonds_of_the_added_C": "O at 1.25, O at 1.28, O at 1.30 Å", "shortest_new_or_shortened_unbridged_contacts_between_the_films_cations": ["Te91–Te96 at 2.82 Å"], "atoms_with_most_spin": [{"atom": "Te76", "spin": 0.64, "from_the_added_atom_angstrom": 3.9, "bonds": "O at 1.88, O at 1.88 Å"}, {"atom": "O18", "spin": 0.11, "from_the_added_atom_angstrom": 3.8, "bonds": "Te at 1.88, Te at 2.34, Te at 2.35 Å"}, {"atom": "O5", "spin": 0.1, "from_the_added_atom_angstrom": 4.3, "bonds": "Te at 1.88, Te at 2.17 Å"}], "trapped_pairs": [{"what": "a pair of electrons", "mainly_on": [{"atom": "Te91", "share": 0.25, "from_the_added_atom_angstrom": 3.4, "bonds": "O at 2.05, O at 2.46, Te at 2.82 Å"}, {"atom": "Te96", "share": 0.2, "from_the_added_atom_angstrom": 4.3, "bonds": "O at 1.96, Te at 2.82 Å"}]}, {"what": "a pair of electrons", "mainly_on": [{"atom": "Te96", "share": 0.31, "from_the_added_atom_angstrom": 4.3, "bonds": "O at 1.96, Te at 2.82 Å"}, {"atom": "Te91", "share": 0.3, "from_the_added_atom_angstrom": 3.4, "bonds": "O at 2.05, O at 2.46, Te at 2.82 Å"}]}], "unpaired_electrons_tried_in_either_method": [1], "starts": {"HSE06": 1, "r²SCAN": 43}, "largest_force_ev_per_angstrom": 0.028, "relaxed_positions_of_atoms_that_moved_over_0.15_angstrom": {"O1": [10.74, 5.67, 7.39], "O2": [3.54, 7.69, 10.43], "O3": [12.22, 3.25, 6.48], "O4": [8.97, 3.39, 7.12], "O5": [11.07, 3.92, 11.18], "O6": [0.2, 9.45, 6.44], "O7": [3.01, 10.1, 11.96], "O8": [6.9, 1.26, 10.08], "O9": [11.18, 1.49, 4.86], "O10": [2.81, 4.14, 3.87], "O11": [6.51, 1.7, 5.4], "O12": [10.14, 2.86, 2.11], "O13": [8.1, 2.72, 0.29], "O14": [8.17, 0.46, 7.33], "O15": [6.9, 2.96, 7.82], "O16": [2.51, -0.8, 7.17], "O17": [4.02, 2.68, 9.61], "O18": [11.83, 2.53, 8.86], "O19": [4.44, 6.28, 13.01], "O20": [1.14, 10.81, 2.5], "O21": [1.34, 6.55, 3.62], "O22": [1.48, 5.18, 5.97], "O24": [5.25, 11.72, 3.52], "O25": [8.4, 4.82, 2.92], "O26": [7.31, 2.02, 2.87], "O27": [4.48, 11.58, 9.63], "O28": [5.98, 8.1, 7.29], "O29": [1.84, 4.5, 10.76], "O30": [10.23, 7.62, 3.37], "O31": [10.29, 7.78, 0.74], "O32": [9.94, 8.24, 7.89], "O33": [11.55, 0.64, 2.47], "O34": [3.27, 8.45, 3.01], "O35": [6.75, 10.12, 10.19], "O36": [3.25, 7.7, 7.64], "O37": [4.76, 8.48, 0.72], "O38": [9.49, 0.41, 0.95], "O40": [2.63, 2.6, 0.62], "O41": [5.48, 5.41, 6.68], "O42": [5.92, 10.81, 6.26], "O43": [8.61, 8.05, 10.02], "O44": [6.95, 11.07, 0.95], "O45": [7.35, 8.46, 0.86], "O46": [5.82, 3.97, 1.51], "O47": [10.22, 10.55, 6.92], "O48": [1.14, 8.86, 9.05], "O49": [8.49, 3.39, 9.27], "O50": [11.48, 10.32, 4.52], "O51": [7.87, 6.2, 7.77], "O52": [0.99, 2.21, 2.73], "O53": [12.25, 9.83, 0.67], "O54": [3.99, 9.08, 5.48], "O55": [3.58, 5.38, 9.04], "O56": [8.85, 9.85, 2.56], "O57": [1.81, 0.72, 9.46], "O58": [3.86, 6.52, 4.9], "O59": [2.08, 2.95, 7.51], "O60": [9.83, 10.87, 9.56], "O61": [6.6, 6.03, 0.31], "O62": [8.95, 9.15, 5.17], "O63": [5.39, 4.53, 4.02], "O64": [1.13, 4.7, 1.85], "O65": [11.47, 6.95, 9.69], "O66": [12.78, 0.61, 6.87], "O67": [0.58, 7.49, 11.23], "O68": [10.97, 5.3, 1.88], "Te69": [3.69, 4.22, 10.66], "Te70": [11.22, 1.64, 6.77], "Te71": [0.25, 0.49, 3.51], "Te72": [6.99, 3.01, 10.89], "Te73": [6.71, 11.16, 4.52], "Te74": [8.84, 10.11, 8.26], "Te75": [4.41, 9.23, 7.27], "Te76": [10.97, 2.18, 10.5], "Te77": [5.74, 5.76, 2.04], "Te78": [5.78, 11.39, 11.21], "Te79": [6.41, 1.06, 7.12], "Te80": [9.7, 1.09, 2.67], "Te81": [11.52, 7.12, 1.98], "Te82": [0.71, 4.17, 7.42], "Te83": [1.11, 11.0, 0.6], "Te84": [8.33, 8.33, 3.61], "Te85": [3.04, 7.89, 0.98], "Te86": [5.52, 2.21, 2.59], "Te87": [9.33, 4.38, 1.22], "Te89": [4.1, 4.65, 5.34], "Te90": [12.0, 8.55, 10.66], "Te91": [8.45, 3.95, 4.78], "Te92": [8.5, 10.1, 0.67], "Te93": [2.55, 7.88, 4.61], "Te94": [0.84, 3.07, 0.95], "Te95": [0.67, 10.57, 7.91], "Te96": [10.34, 5.92, 5.49], "Te97": [9.73, 6.6, 8.86], "Te98": [2.4, 6.93, 9.19], "Te99": [1.03, 4.7, 3.88], "Te100": [6.82, 6.64, 6.33], "Te102": [6.89, 8.03, 10.88], "C103": [8.15, 3.26, 8.04]}}, {"charge": "−4", "unpaired_electrons": 0, "carriers": "some trapped elsewhere in the film", "lowest_of_the_charges_tried_at_fermi_levels": "unknown, as one charge has no reliable energy", "bonds_of_the_added_C": "O at 1.24, O at 1.28, O at 1.31 Å", "shortest_new_or_shortened_unbridged_contacts_between_the_films_cations": ["Te91–Te96 at 2.82 Å"], "trapped_pairs": [{"what": "a pair of electrons", "mainly_on": [{"atom": "Te91", "share": 0.23, "from_the_added_atom_angstrom": 3.5, "bonds": "O at 2.00, Te at 2.82 Å"}, {"atom": "Te96", "share": 0.2, "from_the_added_atom_angstrom": 4.4, "bonds": "O at 1.96, Te at 2.82 Å"}]}, {"what": "a pair of electrons", "mainly_on": [{"atom": "Te96", "share": 0.28, "from_the_added_atom_angstrom": 4.4, "bonds": "O at 1.96, Te at 2.82 Å"}, {"atom": "Te91", "share": 0.28, "from_the_added_atom_angstrom": 3.5, "bonds": "O at 2.00, Te at 2.82 Å"}]}, {"what": "a pair of electrons", "mainly_on": [{"atom": "Te76", "share": 0.56, "from_the_added_atom_angstrom": 4.2, "bonds": "O at 1.96, O at 1.96 Å"}]}], "unpaired_electrons_tried_in_either_method": [0], "starts": {"HSE06": 1, "r²SCAN": 34}, "largest_force_ev_per_angstrom": 0.027, "relaxed_positions_of_atoms_that_moved_over_0.15_angstrom": {"O1": [10.72, 5.65, 7.36], "O2": [3.53, 7.77, 10.45], "O3": [12.26, 3.27, 6.46], "O4": [8.94, 3.38, 7.17], "O5": [11.0, 3.89, 11.23], "O6": [0.2, 9.45, 6.43], "O7": [2.99, 10.14, 12.03], "O8": [6.87, 1.26, 10.08], "O9": [11.1, 1.49, 4.95], "O10": [2.8, 4.12, 3.85], "O11": [6.5, 1.65, 5.43], "O12": [10.03, 2.89, 2.15], "O13": [8.0, 2.77, 0.34], "O14": [8.19, 0.43, 7.36], "O15": [6.86, 2.92, 7.84], "O16": [2.52, -0.81, 7.12], "O17": [3.95, 2.64, 9.66], "O18": [11.96, 2.62, 8.81], "O19": [4.43, 6.34, 13.04], "O20": [1.15, 11.0, 2.52], "O21": [1.36, 6.58, 3.62], "O22": [1.52, 5.17, 5.94], "O24": [5.19, 11.72, 3.56], "O25": [8.3, 4.85, 2.87], "O26": [7.22, 2.02, 2.88], "O27": [4.45, 11.56, 9.64], "O28": [6.03, 8.06, 7.29], "O29": [1.74, 4.5, 10.74], "O30": [10.22, 7.61, 3.33], "O31": [10.28, 7.74, 0.69], "O32": [9.89, 8.19, 7.85], "O33": [11.49, 0.68, 2.51], "O34": [3.23, 8.51, 3.04], "O35": [6.72, 10.12, 10.19], "O36": [3.31, 7.66, 7.66], "O37": [4.75, 8.53, 0.76], "O38": [9.46, 0.45, 0.93], "O40": [2.38, 2.51, 0.61], "O41": [5.46, 5.4, 6.67], "O42": [5.94, 10.77, 6.27], "O43": [8.53, 7.98, 9.97], "O44": [6.93, 11.08, 0.94], "O45": [7.36, 8.47, 0.83], "O46": [5.7, 3.97, 1.51], "O47": [10.22, 10.52, 6.93], "O48": [1.17, 8.84, 9.04], "O49": [8.4, 3.46, 9.31], "O50": [11.51, 10.35, 4.52], "O51": [7.88, 6.13, 7.72], "O52": [0.81, 2.35, 2.78], "O53": [12.24, 9.73, 0.81], "O54": [4.04, 9.03, 5.49], "O55": [3.63, 5.38, 9.18], "O56": [8.85, 9.86, 2.53], "O57": [1.78, 0.67, 9.34], "O58": [3.88, 6.49, 4.84], "O59": [2.15, 2.97, 7.48], "O60": [9.8, 10.69, 9.57], "O61": [6.57, 6.04, 0.33], "O62": [8.97, 9.18, 5.13], "O63": [5.37, 4.46, 4.04], "O64": [1.14, 4.77, 1.83], "O65": [11.46, 6.96, 9.64], "O66": [12.77, 0.62, 6.91], "O67": [0.58, 7.44, 11.19], "O68": [10.93, 5.27, 1.85], "Te69": [3.59, 4.15, 10.75], "Te70": [11.23, 1.69, 6.88], "Te71": [0.19, 0.61, 3.56], "Te72": [6.93, 3.02, 10.87], "Te73": [6.68, 11.17, 4.52], "Te74": [8.81, 10.02, 8.23], "Te75": [4.47, 9.18, 7.28], "Te76": [11.23, 2.07, 10.54], "Te77": [5.72, 5.75, 2.07], "Te78": [5.75, 11.38, 11.21], "Te79": [6.43, 1.02, 7.15], "Te80": [9.63, 1.1, 2.67], "Te81": [11.51, 7.08, 1.95], "Te82": [0.75, 4.16, 7.44], "Te83": [1.05, 11.01, 0.62], "Te84": [8.31, 8.35, 3.59], "Te85": [3.02, 7.94, 1.02], "Te86": [5.43, 2.21, 2.59], "Te87": [9.3, 4.33, 1.08], "Te89": [4.06, 4.63, 5.34], "Te90": [12.01, 8.52, 10.64], "Te91": [8.38, 4.04, 4.69], "Te92": [8.49, 10.13, 0.64], "Te93": [2.56, 7.86, 4.64], "Te94": [0.65, 3.17, 0.95], "Te95": [0.7, 10.57, 7.9], "Te96": [10.32, 5.94, 5.46], "Te97": [9.71, 6.56, 8.83], "Te98": [2.42, 6.94, 9.22], "Te99": [1.02, 4.73, 3.87], "Te100": [6.83, 6.57, 6.28], "Te102": [6.85, 8.03, 10.89], "C103": [8.1, 3.26, 8.08]}}]}